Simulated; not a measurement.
{"formula": "SnS2", "space_group": "P6_3mc", "property": "point defect", "of": {"defect": "S on Sn's site"}, "method": {"name": "DD-RSH-CAM supercell at one k-point, with the atoms held where r²SCAN+rVV10 left them after a search in PBEsol, and corrected for its size", "program": "VASP 6.6.1, with our DFT code for the band gap and the permittivities, and pydefect 0.10.1 for the correction", "known_error": "This sort of defect wasn't checked systematically, but donors' levels deeper than 0.1 eV were 0.4 eV from measured ones on average, and anion vacancies' 0.2 eV."}, "notes": ["Charges from +2 to 0 were calculated, in a supercell of 54 atoms whose images lie 11.0 Å apart. There, at one mean-value k-point, away from Γ, VASP relaxed eight defect structures with PBEsol, and then, with r²SCAN+rVV10, the best at each charge that the defect held. A relaxation stops, often at its first step in the second functional, once it is predicted to gain under 4 meV more in the first or 8 meV in the second, and that gain is counted. One that runs out of steps may have up to 50 meV left. The size correction (after Kumagai and Oba) uses a static permittivity of 5.5 to 16.8 by axis.", "VASP then ran DD-RSH-CAM on three of the defect's structures and on the perfect cell, with the atoms held. Those are the states that were stable in r²SCAN or might become so, and the hybrid hasn't tested any other charge. The valence-band top is the perfect cell's highest level, moved by r²SCAN's step from its k-point to the true top, and the gap of 2.5 eV is DD-RSH-CAM's by our DFT code. These values leave out spin–orbit coupling, which hardly changes the ground state's gap. DD-RSH-CAM's share of exact exchange falls from 100% at short range to 15% at long range, which is the inverse of the crystal's electronic permittivity, and is half way between at 0.4 Å.", "Only the nearest neighbours are listed, so longer bonds may be left out.", "The remaining notes are on the crystal's structure and ground state.", "The gap in r²SCAN+rVV10 is typically 20 to 30% too narrow, by our tests."], "caution": "Some of these results are doubtful; see the notes after them.", "structure": {"cell": {"a": 3.661, "c": 11.943}, "sites": [["Sn", "2b", "1/3", "2/3", 0], ["S", "2a", 0, 0, 0.1227], ["S", "2b", "1/3", "2/3", 0.3774]], "relaxed_in": "r²SCAN+rVV10", "starting_structure": "a calculated one from the Materials Project"}, "values": {"host_band_gap_eV": 2.53, "stable_charges": [1, 0], "further_charges_may_be_stable": true, "transition_levels": [{"charges": "+1/0", "above_valence_band_eV": 0.45, "below_conduction_band_eV": 2.08}]}, "ground_state": {"method": "r²SCAN+rVV10", "program": "our DFT code", "energy_above_hull_meV_per_atom": 0, "magnetic_order": "none"}, "notes_on_the_results": {"notes": ["As the Fermi level rises through the gap, the defect's charge goes from +1 to 0. (+1/0) lies 0.45 eV above the valence-band top and 2.08 eV below the conduction-band bottom. No negative state was found to be stable in the gap.", "Counting from the valence-band top, the study from r²SCAN+rVV10's energies, in HSE06's gap of 2.2 eV, has (+1/0) at 0.30 eV. That puts (+1/0) 1.85 eV below HSE06's conduction-band bottom.", "At a charge of +1, with one unpaired electron and 82% of the atoms' spin on six S, it has 6 S at 2.38 to 2.44 Å, where Sn had 6 S at 2.57 Å. At a charge of 0, it has 6 S at 2.44 to 2.49 Å, where Sn had 6 S at 2.57 Å.", "No run was made at a negative charge, since the search stops where PBEsol shows no level of the defect's own for more electrons, so such a state isn't ruled out."]}, "run_times": {"this_property": ["Our DFT code, r²SCAN DFPT permittivity and Born charges with their ground state (6 atoms, 192 k-points, further k-points of its own for the field's response): 1.7 min on 4 vCPUs (Intel Xeon).", "Our DFT code, RPA@r²SCAN dielectric matrix at one q-point with its ground state (6 atoms, 9 k-points, 1,244 empty bands, 150 eV screening cutoff): 24 s on 16 vCPUs (AMD EPYC).", "Our DFT code, DD-RSH-CAM single point (6 atoms, 98 k-points): 20 s on 16 vCPUs (AMD EPYC).", "Our DFT code, DD-RSH-CAM's screened stand-in single point with band energies (6 atoms, 98 k-points, bands at 4 k-points): 39 s on 16 vCPUs (AMD EPYC).", "Our DFT code, r²SCAN single point, 2 runs (6 atoms): 9 s (98 k-points) and 13 s (400 k-points) on 4 vCPUs (Intel Xeon).", "Our DFT code, r²SCAN single point with band energies, 4 runs (6 atoms): from 7 s (192 k-points, bands at 4 k-points) to 19 s (98 k-points, bands at 64 k-points) on 4 vCPUs, summing to 45 s.", "Our DFT code, HSE06 single point with band energies (6 atoms, 98 k-points, bands at 4 k-points): 38 s on 16 vCPUs (AMD EPYC).", "Our DFT code, r²SCAN DFPT Γ-point phonons, permittivity and Born charges with their ground state (6 atoms, 192 k-points, further k-points of its own for the field's response): 18 s on 16 vCPUs (AMD EPYC).", "pydefect, finite-size charge corrections, 7 runs: 2 to 5 s each on 4 vCPUs (AMD EPYC), summing to 19 s.", "Its runs, timed or not, include those on the perfect crystal, and the semilocal search for the defect's structures."]}}